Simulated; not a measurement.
{"formula": "Na2Sn3Br8", "space_group": "C2/m", "property": "band gap", "method": {"name": "HSE06, without phonons or spin–orbit coupling, but for the values that name the coupling", "program": "dft", "known_error": "In our tests on 31 oxides and halides of Zn, Cd, Ga, In, Ge, Sn or Sb, HSE06's gap was nearly always narrower than the measured one, by 0.55 eV on average."}, "notes": ["The change that spin–orbit coupling makes to the gap is from HSE06 made self-consistent with it.", "Coordinates of k are in the reciprocal axes of the conventional cell."], "caution": "The crystal's structure or ground state is in some doubt; see the notes after the results.", "values": {"band_gap_eV": 3.12, "gap_type": "direct", "valence_top_at": "zone-boundary point k = (1, 0, 0)", "conduction_bottom_at": "zone-boundary point k = (1, 0, 0)", "least_direct_gap_eV": 3.12, "band_gap_with_spin_orbit_eV": 3.05, "least_direct_gap_with_spin_orbit_eV": 3.05}, "structure": {"cell": {"a": 13.538, "b": 8.486, "c": 7.361, "beta": 91.32}, "sites": [["Na", "4i", 0.2761, 0, 0.982], ["Sn", "2a", 0, 0, 0], ["Sn", "4h", 0, 0.2513, 0.5], ["Br", "4i", 0.1375, 0, 0.3186], ["Br", "4i", 0.3813, 0, 0.6419], ["Br", "8j", 0.131, 0.2382, 0.8318]], "relaxed_in": "r²SCAN+rVV10", "starting_structure": "a calculated one from the Alexandria database"}, "ground_state": {"method": "r²SCAN+rVV10", "program": "dft", "energy_above_hull_meV_per_atom": 52, "band_gap_eV": 2.67, "band_gap_with_spin_orbit_eV": 2.6, "magnetic_order": "none"}, "notes_on_the_results": {"notes": ["The valence bands are as high at a point near k = (1, 0.2, 0), to within 0.01 eV.", "The remaining notes are on the crystal's structure and ground state.", "The crystal's relaxation moved far from the starting structure."]}, "run_times": {"this_property": ["HSE06 single point with band energies, 2 runs (13 atoms): 13 s (12 k-points, bands at 1 k-point) and 34 s (3×3×3 k-mesh, bands at 6 k-points) on 16 vCPUs (Intel Xeon).", "HSE06+SOC single point with band energies (13 atoms, 12 k-points, bands at 1 k-point): 1.8 min on 16 vCPUs (Intel Xeon).", "Together these used 41 vCPU-minutes."]}}